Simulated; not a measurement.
{"formula": "HfMn6Si6", "space_group": "P6/mmm", "property": "Bader charges", "method": {"name": "r²SCAN, with Bader's analysis of the density", "program": "our DFT code", "known_error": "In our tests on over 100 crystals, our DFT code's and VASP's mean charges of an element differed by 0.01 e in the median, and by about 0.3 e at most, in perchlorates, where our DFT code's match a calculation with all the electrons."}, "notes": ["Sites are numbered by element in the order of the structure's list, and are given only where an element's atoms differ by 0.05 e or more.", "A Bader charge is not an oxidation state: in a salt it's usually smaller, and in an alloy it also counts how the atoms share the space.", "Our own script averages the atoms' charges, and gives any maximum of the density on a bond between two like atoms of a non-metal or metalloid to those atoms.", "Electrons between the atoms, as in an electride, count as an atom's unless the density has a maximum there.", "The values leave out spin–orbit coupling.", "The remaining notes are on the crystal's structure and ground state.", "r²SCAN can give a metal moments that are too large, or that the real one lacks, and can choose the wrong order."], "values": {"mean_charges_e": {"Hf": 1.66, "Mn": 0.14, "Si": -0.42}, "charges_of_unlike_sites_e": {"Si1": -0.74, "Si2": -0.13, "Si3": -0.37}, "mean_basin_volumes_Å3": {"Hf": 13.0, "Mn": 10.9, "Si": 14.8}}, "structure": {"cell": {"a": 4.96, "c": 7.856}, "sites": [["Hf", "1a", 0, 0, 0], ["Mn", "6i", 0.5, 0, 0.2492], ["Si", "2c", "1/3", "2/3", 0], ["Si", "2d", "1/3", "2/3", 0.5], ["Si", "2e", 0, 0, 0.3453]], "relaxed_in": "r²SCAN", "starting_structure": "a calculated one, made by putting other elements into a structure from the Materials Project or the Crystallography Open Database and relaxing it with the learned potential PET-OMat"}, "ground_state": {"method": "r²SCAN", "program": "our DFT code", "energy_above_hull_meV_per_atom": 3, "magnetic_order": "antiferromagnetic"}, "run_times": {"this_property": ["Our DFT code, r²SCAN single point with Bader charges (26 atoms, 400 k-points, spin-polarised): 45 s on 16 vCPUs (AMD EPYC)."]}}